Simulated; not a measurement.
{"formula": "BaCu2O2", "space_group": "I4_1/amd", "property": "Seebeck coefficient against doping and temperature", "of": {"carriers": "holes"}, "method": {"name": "Boltzmann equation at a constant relaxation time, on HSE06's bands with spin–orbit coupling", "program": "The DFT code and BoltzTraP2 26.3.1", "known_error": "In our only tests with gaps over 1 eV in r²SCAN, on three oxides and TiCoSb, whose gaps reach 2.2 eV, it fell short of all 14 measured coefficients, typically by a third. Our tests had bands that were fitted to HSE06's levels at fewer k-points."}, "notes": ["Each mass is that of one parabolic band with as many holes and the same conductivity or Seebeck coefficient.", "The values without an axis are for grains of all orientations side by side.", "While one sign of carrier conducts, the coefficient depends on how the relaxation time changes with energy, and not on its length. The second set of values has scattering in proportion to the density of states, which in doped crystals missed measurements by more, nearly always falling short, and sometimes had the wrong sign.", "Doping only moves the Fermi level in the static crystal's bands, which is crude at 10²¹ per cm³. Phonon drag and polarons are left out, and whether the crystal can be so doped or so heated isn't calculated.", "The remaining notes are on the crystal's structure and ground state.", "r²SCAN puts Cu's and Ag's filled d levels too high, so such a compound's gap is typically 0.8 to 1.5 eV too narrow, and can close."], "caution": "Some of these results are doubtful; see the notes after them.", "values": {"net_doping_per_cm3": [1e+18, 1e+19, 1e+20, 1e+21], "seebeck_coefficient_microvolt_per_K": {"300 K": [579, 382, 198, 67], "600 K": [696, 498, 304, 135], "900 K": [772, 573, 377, 194]}, "seebeck_coefficient_with_scattering_by_density_of_states_microvolt_per_K": {"300 K": [506, 309, 126, -3], "600 K": [615, 417, 222, 49], "900 K": [688, 490, 292, 108]}, "seebeck_coefficient_by_axis_microvolt_per_K": {"a": {"300 K": [587, 390, 208, 89], "600 K": [739, 541, 349, 194], "900 K": [841, 643, 447, 268]}, "c": {"300 K": [577, 380, 195, 60], "600 K": [682, 484, 289, 111], "900 K": [738, 540, 342, 150]}}, "conductivity_over_relaxation_time_1e18_per_ohm_m_s": {"300 K": [0.018, 0.18, 1.6, 9.8], "600 K": [0.01, 0.1, 0.95, 6.8], "900 K": [0.0061, 0.061, 0.59, 4.9]}, "conductivity_over_relaxation_time_by_axis_1e18_per_ohm_m_s": {"a": {"300 K": [0.0057, 0.057, 0.52, 3.6], "600 K": [0.0037, 0.037, 0.36, 3.0], "900 K": [0.003, 0.03, 0.29, 2.7]}, "c": {"300 K": [0.043, 0.42, 3.9, 22], "600 K": [0.023, 0.22, 2.1, 14], "900 K": [0.012, 0.12, 1.2, 9.2]}}, "fermi_level_below_the_valence_band_top_eV": {"300 K": [-0.11, -0.05, 0.02, 0.12], "600 K": [-0.3, -0.18, -0.06, 0.08], "900 K": [-0.53, -0.35, -0.17, 0.02]}, "conductivity_mass_in_electron_masses": {"300 K": [1.6, 1.6, 1.7, 2.9], "600 K": [2.8, 2.8, 3.0, 4.1], "900 K": [4.6, 4.7, 4.8, 5.8]}, "seebeck_mass_in_electron_masses": {"300 K": [1.9, 2.0, 2.0, 2.3], "600 K": [2.4, 2.4, 2.4, 2.6], "900 K": [2.9, 2.9, 2.9, 3.0]}, "highest_power_factor_over_relaxation_time_1e10_W_per_m_K2_s": {"300 K": 6.9, "600 K": 13, "900 K": 18}, "doping_at_that_power_factor_per_cm3": {"300 K": 2e+20, "600 K": 6e+20, "900 K": 1e+21}, "seebeck_coefficient_at_that_power_factor_microvolt_per_K": {"300 K": 151, "600 K": 173, "900 K": 194}, "gap_of_these_bands_eV": 2.55}, "structure": {"origin_choice": 2, "cell": {"a": 5.729, "c": 10.034}, "sites": [["Ba", "4a", 0, 0.75, 0.125], ["Cu", "8d", 0, 0, 0.5], ["O", "8e", 0, 0.25, 0.1372]], "relaxed_in": "r²SCAN", "starting_structure": "a measured one from the Crystallography Open Database"}, "ground_state": {"method": "r²SCAN", "program": "dft", "energy_above_hull_meV_per_atom": 0, "magnetic_order": "none"}, "notes_on_the_results": {"notes": ["HSE06's levels were calculated at every k-point. A rough fit to them, from r²SCAN's bands, served only to choose the first of those k-points.", "The bands have a gap of 2.55 eV, against a gap of 1.54 eV in r²SCAN with spin–orbit coupling.", "Within 0.3 eV of their top, the valence bands have maxima at Γ (one valley), at the zone-boundary point k = (0.5, 0.5, 0) (2 valleys, 0.26 eV lower) and at Γ (one valley, 0.29 eV lower). Here k is in the reciprocal axes of the conventional cell. Valleys with a barrier of under 15 meV between them count as one. Where two bands cross, the interpolation can make the crossing look like a valley.", "The sums count the calculated bands' states within 1.2 eV of the band edges, with BoltzTraP2's limit on the Fermi function's argument (fd._FD_XMAX) set to 60. For the second set, our script finds the mean squared velocity at each energy in bins of 0.005 meV, on up to eight randomly shifted k-meshes.", "BoltzTraP2 interpolated the bands from 82 k-points that symmetry leaves distinct, and misses further points near the edges by about 1 meV. As a check, the sums were repeated with those further points in the interpolation, with other random shifts. That changes the given tables of Seebeck coefficients and conductivities by 1% or less, with a coefficient's size taken as at least 86 μV/K and at most 500.", "The highest power factor is sought among the dopings of 10¹⁷ to 10²¹ per cm³ that give the coefficient the carriers' own sign, and leave the Fermi level within 0.5 eV of the gap. At 900 K it is still rising at one of those limits."]}, "run_times": {"this_property": ["r²SCAN+SOC single point with band energies, 3 runs (10 atoms, 75 k-points): from 16 s (bands at 25 k-points) to 34 s (bands at 47 k-points) on 16 vCPUs (AMD EPYC), summing to 69 s.", "r²SCAN+SOC single point with band energies, 3 runs (10 atoms, 75 k-points): from 34 s (bands at 4 k-points) to 39 s (bands at 6 k-points) on 4 vCPUs (AMD EPYC), summing to 1.8 min.", "Gaussian-process model of a hybrid's correction to the bands, 4 runs: 1 to 2 s each on 4 vCPUs (AMD EPYC), summing to 6 s.", "HSE06+SOC single point with band energies, 3 runs (10 atoms, 3×3×3 k-mesh, light settings): from 3.6 min (bands at 12 k-points) to 6.1 min (bands at 18 k-points) on 16 vCPUs (AMD EPYC), summing to 14 min.", "HSE06+SOC single point with band energies, 2 runs (10 atoms, 3×3×3 k-mesh, light settings): 46 s (bands at 4 k-points) and 7.9 min (bands at 111 k-points) on 16 vCPUs (Intel Xeon).", "BoltzTraP2, band interpolation and Boltzmann transport, 2 runs (10 atoms, 9 bands): 24 s (82 irreducible k-points) and 27 s (110 irreducible k-points) on 4 vCPUs (AMD EPYC).", "BoltzTraP2, band interpolation and search for valleys (10 atoms, 9 bands, 82 irreducible k-points): 3 s on 4 vCPUs (AMD EPYC).", "Together these used 6.4 vCPU-hours."]}}